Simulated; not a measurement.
{"formula": "Sr3SnAs4", "space_group": "Pnma", "property": "point defect", "of": {"defect": "interstitial H"}, "method": {"name": "HSE06 supercell at one k-point, with the atoms held where r²SCAN+rVV10 left them after a search in PBEsol, and corrected for its size", "program": "VASP 6.6.1, with our DFT code for the band gap and the permittivities, our DFT code for the step to the valence-band top, and pydefect 0.10.1 for the correction", "known_error": "Hydrogen's levels were 0.09 eV from measured ones on average in eight semiconductors. Any check of this hybrid's levels against measurement, here or in the notes, used r²SCAN's step from the supercell's highest filled level to the valence-band top. None was repeated with the hybrid's own step, which is used here. That step is calculated in our DFT code, and is taken to be the same in VASP."}, "notes": ["Charges from +1 to −1 were calculated, in a supercell of 64 atoms whose images lie 13.1 Å apart. There, at one mean-value k-point, away from Γ, VASP relaxed twelve defect structures with PBEsol, and then, with r²SCAN+rVV10, the best at each charge that the defect held. A relaxation stops, often at its first step in the second functional, once it is predicted to gain under 4 meV more in the first or 8 meV in the second, and that gain is counted. One that runs out of steps may have up to 50 meV left. The size correction (after Kumagai and Oba) uses a static permittivity of 19 to 29 by axis.", "Only its likeliest places were calculated, so a lower one may have been missed. Only the nearest neighbours are listed, so longer bonds may be left out."], "caution": "The crystal's structure or ground state is in some doubt; see the notes after the results.", "structure": {"cell": {"a": 8.546, "b": 10.811, "c": 9.982}, "sites": [["Sr", "4c", 0.156, 0.25, 0.0903], ["Sr", "8d", 0.0514, 0.5536, 0.3102], ["Sn", "4c", 0.265, 0.25, 0.5425], ["As", "4c", 0.0205, 0.25, 0.3897], ["As", "4c", 0.1849, 0.25, 0.7879], ["As", "8d", 0.1304, 0.5327, 0.9603]], "relaxed_in": "r²SCAN+rVV10", "starting_structure": "a calculated one from the Alexandria database"}, "values": {"host_band_gap_eV": 1.15, "stable_charges": [1, -1], "transition_levels": [{"charges": "+1/-1", "above_valence_band_eV": 0.52, "below_conduction_band_eV": 0.62}]}, "ground_state": {"method": "r²SCAN+rVV10", "program": "our DFT code", "energy_above_hull_meV_per_atom": 83, "magnetic_order": "none"}, "notes_on_the_results": {"notes": ["VASP then ran HSE06 on four of the defect's structures and on the perfect cell, with the atoms held. Those are the states that were stable in r²SCAN or might become so, and the hybrid hasn't tested any other charge. The valence-band top is the perfect cell's highest level, moved by HSE06's own step from its k-point to the true top, and the gap of 1.1 eV is HSE06's by our DFT code. These values leave out spin–orbit coupling, which hardly changes the ground state's gap. The step from the perfect cell's highest filled level to the valence-band top is 0.43 eV, by two HSE06 runs in our DFT code on r²SCAN+rVV10's structures: the perfect supercell at its one k-point, and the crystal's own cell on a k-mesh. Having only one k-point shifts that level, usually downwards through the exact exchange, and counting the step from it cancels that error.", "As the Fermi level rises through the gap, the defect's charge goes from +1 to −1. (+1/−1) lies 0.52 eV above the valence-band top and 0.62 eV below the conduction-band bottom. It takes more than one electron at once (negative U), and there the charge 0 lies 0.50 eV higher.", "Counting from the valence-band top, the study from r²SCAN+rVV10's energies, in the same gap, has (+1/−1) at 0.48 eV.", "At a charge of +1, it has 1 As at 1.51 Å. At a charge of −1, it has 3 Sr at 2.27 to 2.45 Å.", "The remaining notes are on the crystal's structure and ground state.", "At its size, the gap in r²SCAN+rVV10 is typically 20 to 40% too narrow, by our tests, and can be under half the real one."]}, "run_times": {"this_property": ["Our DFT code, r²SCAN single point, 2 runs (32 atoms): 9 s (54 k-points) and 12 s (3×3×3 k-mesh) on 16 vCPUs (AMD EPYC).", "Our DFT code, r²SCAN single point with band energies, 4 runs (32 atoms, 36 k-points): from 17 s (bands at 4 k-points) to 43 s (bands at 22 k-points) on 16 vCPUs, summing to 2.0 min.", "Our DFT code, HSE06 single point with band energies (32 atoms, 8 k-points, bands at 5 k-points): 3.9 min on 32 vCPUs (AMD EPYC).", "Our DFT code, r²SCAN DFPT Γ-point phonons, permittivity and Born charges with their ground state (32 atoms, 36 k-points, 288-point k-mesh for the density and further k-points of its own for the field's response): 19 min on 32 vCPUs (Intel Xeon).", "pydefect, finite-size charge corrections, 26 runs: 1 to 4 s each on 4 vCPUs, summing to 51 s.", "Our DFT code, HSE06 single point of the perfect supercell for the step to the valence-band top (64 atoms, 1 k-point): 90 s on 16 vCPUs (Intel Xeon).", "Our DFT code, HSE06 single point with band edges for the step to the valence-band top (32 atoms, 27 k-points): 3.0 min on 16 vCPUs (Intel Xeon).", "Its runs, timed or not, include those on the perfect crystal, and the semilocal search for the defect's structures."]}}